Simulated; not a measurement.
{"formula": "BaSrSn6", "space_group": "R-3m", "property": "plasma frequency and Fermi velocity", "method": {"name": "r²SCAN", "program": "The DFT code and BoltzTraP2 26.3.1", "known_error": "In our tests on 28 metals, its plasma frequencies missed the measured ones by 13% in the median and were mostly too high, most of all in the magnets Fe and FeSn, at 1.7 and 2.6 times the measured."}, "notes": ["BoltzTraP2 interpolated the bands from 2891 irreducible k-points. The sums over the Fermi surface are at 300 K, without spin–orbit coupling. The plasma frequency is Drude's, unscreened. All electrons are taken to have one mean free path λ, which isn't calculated. Correlations that make electrons heavier are left out.", "The remaining notes are on the crystal's structure and ground state.", "r²SCAN puts grey tin, the reference for Sn, about 0.1 eV per atom too far below white tin, the metal (against the real difference in Mehl et al., arXiv:2010.07168). So a metal's formation energy can be about 0.1 eV too high for each Sn atom, as our fit to measured intermetallics also finds, with a wide scatter. That changes its energy above the hull only where elemental Sn is a competing phase."], "caution": "The crystal's structure or ground state is in some doubt; see the notes after the results.", "structure": {"cell": {"a": 7.192, "c": 32.967}, "sites": [["Ba", "6c", 0, 0, 0.2084], ["Sr", "6c", 0, 0, 0.3648], ["Sn", "18h", 0.1389, 0.8611, 0.9561], ["Sn", "18h", 0.1464, 0.8536, 0.5433]], "relaxed_in": "r²SCAN", "starting_structure": "a calculated one, made by putting other elements into a structure from the Materials Project or the Crystallography Open Database and relaxing it with the learned potential PET-OMat"}, "values": {"plasma_frequency_eV": 3.5, "rms_fermi_velocity_1e5_m_per_s": 5.44, "resistivity_times_mean_free_path_1e-16_ohm_m2": 24.5, "lowest_plasma_frequency_eV": 2.9, "highest_plasma_frequency_eV": 4.46, "resistivity_times_mean_free_path_along_best_axis_1e-16_ohm_m2": 17.7, "resistivity_times_mean_free_path_along_worst_axis_1e-16_ohm_m2": 30.4}, "ground_state": {"method": "r²SCAN", "program": "dft", "energy_above_hull_meV_per_atom": 69, "magnetic_order": "none"}, "notes_on_the_results": {"notes": ["The plasma frequency is 2.90 eV in the ab plane and 4.46 along c, with a root mean square of 3.50. On their own k-mesh, these sums have 0.49 states per eV and atom at the Fermi level.", "The resistivity times λ is 30.4 × 10⁻¹⁶ Ω m² in the ab plane and 17.7 along c, with a harmonic mean of 24.5.", "The remaining notes are on the crystal's structure and ground state.", "Started from a learned potential's guess instead, DFT relaxes the crystal into another form, with space group R-3m and 31.62 Å³ per atom, which is 5 meV per atom lower.", "Another structure of this formula, one from Alexandria in space group P-6m2, lies 13 meV per atom below the crystal."]}, "run_times": {"this_property": ["r²SCAN single point with band energies, 12 runs (16 atoms, 108 k-points): from 25 s (bands at 58 k-points) to 4.7 min (bands at 968 k-points) on 16 vCPUs (Intel Xeon), summing to 15 min.", "BoltzTraP2, band interpolation and Boltzmann transport, 6 runs (16 atoms): from 2 s (6 bands, 28 irreducible k-points) to 50 s (7 bands, 2,891 irreducible k-points) on 4 vCPUs (AMD EPYC), summing to 69 s.", "Together these used 4.0 vCPU-hours."]}}